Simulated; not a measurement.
{"formula": "La12Co6Cu", "space_group": "Im-3", "property": "electric field gradients and quadrupole couplings", "method": {"name": "r²SCAN", "program": "dft", "known_error": "In our tests on 74 crystals, none a known magnet or with a U, 83 quadrupole couplings lay typically 10% from the measured ones, but small ones can be far off, and in four salts with nearly degenerate d orbitals Fe's Mössbauer splittings were mostly 1.6 to 3 times too large."}, "notes": ["The gradients are for atoms at rest. Vzz is the tensor's principal value of largest size. A coupling is the size of eQVzz/h, for the isotope's tabulated quadrupole moment Q (Stone, IAEA, INDC(NDS)-0833, 2021).", "The remaining notes are on the crystal's structure and ground state.", "r²SCAN puts the magnetic metals Cr, Fe and Co too low in energy beside many of their compounds, so one that has been made can seem unstable, most of all where that element is among its competing phases.", "r²SCAN can give a metal moments that are too large, or that the real one lacks, and can choose the wrong order."], "caution": "Some of these results are doubtful; see the notes after them.", "structure": {"cell": {"a": 10.107}, "sites": [["La", "24g", 0, 0.1919, 0.3083], ["Co", "12e", 0.1127, 0, 0.5], ["Cu", "2a", 0, 0, 0]], "relaxed_in": "r²SCAN", "starting_structure": "a calculated one from the Alexandria database"}, "values": {"sites": {"La": {"Vzz_1e21_V_per_m2": -9.29, "asymmetry": 0.29, "isotope": "139La", "quadrupole_coupling_size_MHz": 46.3, "highest_NQR_line_MHz": 9.83}, "Co": {"Vzz_1e21_V_per_m2": -3.27, "asymmetry": 0.23, "Vzz_axis": "along ⟨100⟩", "isotope": "59Co", "quadrupole_coupling_size_MHz": 33.2, "highest_NQR_line_MHz": 7.08}, "Cu": {"Vzz_1e21_V_per_m2": -0.17, "asymmetry": 0.56, "isotope": "63Cu", "quadrupole_coupling_size_MHz": 0.882, "highest_NQR_line_MHz": 0.463}}}, "ground_state": {"method": "r²SCAN", "program": "dft", "energy_above_hull_meV_per_atom": 92, "magnetic_order": "ferrimagnetic", "kind_of_order_is_decided_in_this_method": false}, "notes_on_the_results": {"notes": ["By Löwdin's projections, Co's d orbitals hold 7.92 electrons, and dxy + dx²−y² − (dxz + dyz)/2 − dz² is −0.01, with z along the axis of Vzz. These counts move charge from anions to cations, so they compare only between sites with like neighbours, and to about 0.03 electron. A positive imbalance makes Vzz more positive, but uneven p orbitals, which aren't counted, often outweigh it.", "At La and Cu, a coarser mesh of k-points may change the gradient by up to a quarter, or by 0.04 × 10²¹ V/m² where it is small.", "The gradients are those of the magnetic state, whose order, uneven filling of the orbitals or slight distortion can give a site a gradient or an asymmetry that the structure's symmetry forbids. Where it makes a site's atoms differ, the largest is given. Vzz runs from −3.27 to −2.52 at Co and from −9.29 to −8.70 at La. An NQR line leaves out the hyperfine field of that order, which would split it.", "The remaining notes are on the crystal's structure and ground state.", "The magnetic order is undecided, since the lowest states are too close to rank with confidence.", "A non-collinear magnetic order, of which none was calculated, is likely to be lower."]}, "run_times": {"this_property": ["r²SCAN single point with electric field gradients, 2 runs (19 atoms, spin-polarised): 3.6 min (6×6×6 k-mesh) and 6.2 min (8×8×8 k-mesh) on 16 vCPUs (AMD EPYC).", "r²SCAN single point (19 atoms, 6×6×6 k-mesh, spin-polarised): 3.2 min on 16 vCPUs (AMD EPYC).", "Together these used 3.5 vCPU-hours."]}}